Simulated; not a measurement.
{"formula": "Ca2HfZrO6", "space_group": "P2_1/c", "property": "effective masses", "method": {"name": "r²SCAN without spin–orbit coupling or phonons, as the bare bands' conductivity masses, averaged over each edge's carriers at 300 K", "program": "The DFT code and BoltzTraP2 26.3.1", "known_error": "In our tests against HSE06 with spin–orbit coupling, r²SCAN's mean masses were 8% off for the electrons of 12 semiconductors and 13% off for the holes of nine, which were mostly too light."}, "notes": ["A carrier's mass is the harmonic mean over directions.", "The distance to the next band is the least at one k-point, among the states within 0.1 eV of the edge.", "The remaining notes are on the crystal's structure and ground state.", "The gap in r²SCAN is typically 20 to 30% too narrow, by our tests."], "structure": {"cell": {"a": 5.567, "b": 5.753, "c": 9.737, "beta": 124.85}, "sites": [["Ca", "4e", 0.2367, 0.051, 0.7501], ["Hf", "2a", 0, 0, 0], ["Zr", "2d", 0.5, 0, 0.5], ["O", "4e", 0.1407, 0.2016, 0.4436], ["O", "4e", 0.2449, 0.6998, 0.444], ["O", "4e", 0.3549, 0.0401, 0.2489]], "relaxed_in": "r²SCAN", "starting_structure": "a calculated one from the Alexandria database"}, "values": {"electron_mass_mₑ": 1.0, "electron_masses_by_direction_mₑ": {"at 3° from the normal to the ab plane": 0.78, "along b": 1.0, "at 3° from a": 1.3}, "electron_density_of_states_mass_mₑ": 0.96, "effective_density_of_conduction_states_at_300_K_per_cm3": 2.4e+19, "conduction_bottom_at": "Γ", "distance_to_the_next_conduction_band_eV": 0.08, "hole_mass_mₑ": 1.9, "hole_masses_by_direction_mₑ": {"normal to the ab plane": 0.86, "along a": 4.0, "along b": 4.9}, "hole_density_of_states_mass_mₑ": 2.7, "effective_density_of_valence_states_at_300_K_per_cm3": 1.1e+20, "valence_top_at": "Γ", "distance_to_the_next_valence_band_eV": 0.0}, "ground_state": {"method": "r²SCAN", "program": "dft", "energy_above_hull_meV_per_atom": 0, "magnetic_order": "none"}, "run_times": {"this_property": ["r²SCAN single point with band energies, 6 runs (20 atoms, 36 k-points): from 11 s (bands at 63 k-points) to 21 s (bands at 264 k-points) on 16 vCPUs (AMD EPYC), summing to 1.7 min.", "BoltzTraP2, band interpolation and Boltzmann transport (20 atoms, 13 bands, 710 irreducible k-points): 31 s on 4 vCPUs (Intel Xeon).", "Together these used 29 vCPU-minutes."]}}